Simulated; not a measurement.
{"formula": "Sr3Ag4In7", "space_group": "C2/m", "property": "orbital make-up of the electronic states", "method": {"name": "r²SCAN, with Löwdin's projections of the states", "program": "our DFT code", "known_error": "In our tests on 61 crystals, our DFT code and VASP agreed within 0.05 eV on a centre and 1 point on a share nine times in ten, but another choice of orbitals often changes a share by 10 to 60% of itself, and typically moves a centre by 0.1 eV, or by 0.3 for an early metal's d and 0.7 for a metal's p."}, "notes": ["Our DFT code projects the states on free atoms' orbitals, made orthogonal by Löwdin's method, and our own script averages over energy, so counts and shares are approximate.", "A shell's centre is the mean energy of the middle 80% of its filled states, over all its element's atoms, and its marks are the means around their 10% and 90% points. Its count includes its share of the bonds, so a formally empty shell has one too.", "Energies are from the Fermi level, and states are counted down to −12 eV, or −17 for In 5s and In 5p. A shell may have gaps between its marks, so its centre is a mean and needn't be a level. Weight in a distant band can pull a mark far out, and the centre too.", "Densities of states are of both spins, and are converged to about 5%, except beside narrow peaks and in dips. Those at the Fermi level are averaged over about 0.1 eV, so beside a steep edge they take in its tail.", "The rest of the states lies in shells that aren't named, such as most elements' outer s, or in no orbital, as between the atoms. Most metals' empty p shells aren't projected on, so their neighbours' counts and shares take in part of that weight.", "The empty d shell of Sr is projected on for the shares, and not for the counts.", "The d shell of Sr is wide enough to take in part of the neighbours' states, so its weight at the Fermi level can be too high.", "These states are calculated without spin–orbit coupling, which would split In 5p."], "values": {"filled_shells": {"Ag 4d": {"electrons_per_atom": 9.8, "centre_eV": -5.21, "lower_mark_eV": -5.8, "upper_mark_eV": -4.5}, "In 5s": {"electrons_per_atom": 1.3, "centre_eV": -5.47, "lower_mark_eV": -8.0, "upper_mark_eV": -1.7}, "In 5p": {"electrons_per_atom": 2.4, "centre_eV": -2.54, "lower_mark_eV": -6.3, "upper_mark_eV": -0.4}}, "states_at_the_fermi_level_per_eV_per_atom": 0.43, "mean_states_per_eV_per_atom_in_ranges_from_the_fermi_level": {"−1.5 to 0 eV": 0.43, "−0.3 to 0 eV": 0.4, "0 to 0.3 eV": 0.43, "0 to 1.5 eV": 0.4}, "shares_at_the_fermi_level_percent": {"In 5p": 54, "Sr 4d": 27, "In 5s": 8, "Ag 4d": 3, "the rest": 9}, "states_at_the_fermi_level_per_eV_per_atom_of_its_element": {"Sr 4d": 0.53, "Ag 4d": 0.05, "In 5s": 0.067, "In 5p": 0.46}}, "structure": {"cell": {"a": 17.43, "b": 4.725, "c": 10.601, "beta": 125.25}, "sites": [["Sr", "2a", 0, 0, 0], ["Sr", "4i", 0.307, 0, 0.3055], ["Ag", "4i", 0.1251, 0, 0.8432], ["Ag", "4i", 0.3389, 0, 0.7196], ["In", "2c", 0, 0, 0.5], ["In", "4i", 0.1519, 0, 0.4215], ["In", "4i", 0.324, 0, 0.9722], ["In", "4i", 0.4982, 0, 0.7104]], "relaxed_in": "r²SCAN", "starting_structure": "a calculated one from the Alexandria database"}, "ground_state": {"method": "r²SCAN", "program": "our DFT code", "energy_above_hull_meV_per_atom": 25, "magnetic_order": "none"}, "notes_on_the_results": {"notes": ["Within 1.5 eV of the Fermi level the density of states, per eV and atom and averaged over about 0.1 eV, is highest (0.47) at −1.35 eV. Within 1.5 eV of the Fermi level it is lowest (0.36) at the upper end of that range."]}, "run_times": {"this_property": ["Our DFT code, r²SCAN single point with density of states, 2 runs (14 atoms, 8×8×8 k-mesh, 15×15×15 k-mesh for the density of states): 3.6 to 3.7 min each on 16 vCPUs (AMD EPYC).", "Of these, the runs added for the analysis of the shells (methods run: r²SCAN) used 58 vCPU-minutes.", "Of these, the runs added for the analysis of the Fermi level (methods run: r²SCAN) used 59 vCPU-minutes.", "A calculation may also rest on runs that weren't added for it."]}}